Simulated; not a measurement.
{"material": "amorphous SiO₂/largely crystalline HfO₂ with an oxide layer of 75% Ge and 25% Pa", "family": "dipole layers between amorphous silica and largely crystalline hafnia", "design": {"dopant": "Pa", "codopant": "Ge", "share": 75}, "added_cations_1e14_per_cm2": {"Ge": 5.44, "Pa": 1.81}, "method": "Learned potentials made this structure. NEP89 quenched the two films, and PET-MAD relaxed them, and then, with every mass set to 25 u, melted the middle of the stack at 5000 K, held it at 3200 K for 4.5 ps, cooled it to 1400 K in 9 ps and then to 100 K, and relaxed it. r²SCAN at 500 eV (PAW, Γ point, dipole correction) then relaxed it for up to 12 steps, towards 0.12 eV/Å. Atoms tagged 0 stayed where the potentials put them, and those tagged 2 moved as one body. The undoped stacks' and crystalline oxides' values were calculated beforehand in the DFT code, with the same PAW files. A threshold shift is the vacuum step of a blank, which is the same stack with a layer of HfO₂, less this stack's.", "check_against_measurements": "This method missed its check: for six elements, differences between mean shifts were 0.32 V off, where 0.25 was allowed and predicting no change gives 0.44. That supports a large change's direction, and not its size. The other quantities are unchecked. No measured shift was compared for Ge. No measured shift was compared for Pa.", "limits": "There is no silicon channel, gate metal or fixed charge, and the layer was put at the interface by hand. The potentials have no explicit long-range electrostatics. PET-MAD's energies favour large dipoles more than r²SCAN's do, so it probably exaggerates differences between layers. The slab's free faces can set its gap. The melt's height is fixed by an assumed volume for each oxide, which the added thickness mostly repeats.", "note": "This is one small glass. Its step scatters from glass to glass by 0.6 to 1.2 V, depending on the layer, so only the mean of many is a prediction. A state's shares are as the DFT code divides it among the atoms, and another division would give other shares.", "zero_of_the_shifts": "The blank only adds HfO₂ to HfO₂, which should shift nothing, yet its vacuum step lies 0.26 ± 0.05 V from that of the stack with no layer, for an unknown cause. So the zero of these shifts is unsure by about that much, and those from the blank were mostly more negative than the measured ones. This layer's mean shift is negative from the blank and positive from the stack with no layer, so the calculation doesn't show which way it moves a threshold.", "threshold_shift_of_all_cells_V": {"mean": -0.126, "standard_error": 0.066, "cells": 125, "mean_from_the_stack_with_no_layer": 0.135}, "r2SCAN": {"vacuum_step_hafnia_less_silica_eV": -0.4, "slab_gap_eV": 2.839, "highest_filled_state_shares": {"O": 0.95, "Si": 0.0, "Hf": 0.05, "Ge": 0.0, "Pa": 0.0}, "lowest_empty_state_shares": {"O": 0.12, "Si": 0.0, "Hf": 0.01, "Ge": 0.01, "Pa": 0.86}, "threshold_shift_V": -1.26, "largest_force_left_eV_per_angstrom": 0.58, "dopants": {"Ge": {"effective_coordination_number": 4.15, "oxygen_bond_angstrom": 1.78, "share_of_its_oxygens_on_Si": 0.36, "share_of_its_oxygens_on_Hf": 0.55}, "Pa": {"effective_coordination_number": 4.94, "oxygen_bond_angstrom": 2.164, "share_of_its_oxygens_on_Si": 0.33, "share_of_its_oxygens_on_Hf": 0.5}}, "Si_O_Si_bridges": 41, "oxygens_on_one_Si": 14, "O_O_bonds": 0}, "structure_from_the_learned_potentials": {"cell_angstrom": [10.5, 10.5, 29.0], "elements": "O O O O O O Si O O O O Si O Si O O O O O O Si Si O O O Si O O Si Si O O Si O O O Si Si O O O Si O Si O Si O O O O O Si Si Si O O Si Si O Si O Si O Si O O O Si O O O Si O Hf Hf O O Hf O Hf Hf O O Hf O O Hf O O O O O Hf Hf Hf O O O O O O Hf O Hf O O O Hf O Hf O Hf Hf Hf O O Hf O O O O O O Hf O O O O O O O O Hf O O O Hf Hf O O Hf Hf O O O O O Ge O O O Ge Pa O O O O Ge O O O Ge O O Pa Ge O O Ge", "tags": "0111001010010010101010111001010000101100101101000110011100100100110111011222112211222222211111112221222212221112211111212111122211211221212221111111111111111111111111111", "positions_angstrom": [[5.513, 0.102, 5.47], [0.881, 9.48, 10.815], [10.028, 5.558, 11.831], [5.672, 7.378, 10.571], [1.048, 9.253, 6.233], [4.401, 6.578, 8.358], [4.339, 3.418, 9.579], [0.268, 1.223, 5.428], [9.5, 1.164, 15.541], [9.171, 1.807, 7.414], [7.974, 6.078, 5.3], [7.281, 2.581, 13.316], [6.774, 4.021, 6.279], [9.333, 6.546, 8.042], [8.565, 9.771, 11.374], [2.059, 8.61, 8.547], [10.275, 0.589, 12.646], [5.366, 3.629, 8.36], [9.326, 6.736, 9.65], [2.837, 3.448, 8.92], [4.804, 7.863, 9.278], [8.251, 4.642, 6.079], [4.696, 4.69, 10.584], [8.243, 7.34, 12.144], [0.911, 2.682, 14.008], [6.03, 10.327, 8.484], [4.247, 4.987, 6.316], [6.451, 0.135, 9.998], [10.263, 1.562, 8.567], [2.0, 8.47, 10.183], [8.074, 7.434, 7.487], [4.642, 2.486, 6.061], [9.298, 1.867, 5.794], [9.106, 3.44, 5.357], [1.913, 1.908, 10.898], [2.879, 0.58, 5.968], [7.081, 10.415, 11.482], [1.159, 5.7, 11.676], [4.71, 0.629, 7.943], [7.489, 8.835, 5.373], [6.202, 3.887, 12.966], [4.408, 0.924, 6.353], [1.672, 7.087, 10.992], [3.339, 1.827, 11.759], [7.22, 0.104, 7.43], [3.77, 6.95, 14.385], [5.75, 8.758, 8.246], [9.016, 5.047, 7.468], [2.831, 7.26, 6.412], [4.455, 2.102, 10.551], [3.531, 0.54, 12.729], [1.318, 0.357, 6.349], [1.547, 7.996, 7.139], [1.593, 3.184, 9.92], [1.596, 5.246, 13.144], [1.554, 4.587, 10.639], [7.268, 7.373, 6.054], [4.265, 6.544, 6.736], [6.116, 9.325, 12.252], [5.257, 3.793, 6.747], [1.049, 0.831, 7.886], [5.382, 7.9, 12.112], [5.643, 7.14, 6.093], [7.098, 10.354, 5.818], [7.092, 1.357, 12.247], [3.662, 8.637, 10.253], [0.276, 7.023, 7.422], [10.069, 10.404, 11.203], [4.053, 7.972, 13.099], [0.238, 3.012, 9.096], [8.124, 0.929, 5.156], [8.763, 6.237, 11.085], [9.941, 2.017, 18.396], [0.451, 1.963, 23.413], [0.452, 7.218, 23.411], [5.704, 3.116, 23.835], [5.1, 7.963, 17.921], [8.875, 6.004, 17.934], [9.205, 8.367, 23.836], [9.202, 9.802, 22.307], [0.614, 0.243, 19.5], [0.086, 4.966, 18.3], [2.196, 8.365, 23.837], [7.451, 7.219, 23.416], [7.451, 0.713, 21.827], [3.951, 0.713, 21.825], [2.202, 4.552, 22.314], [5.702, 8.367, 23.844], [9.202, 5.925, 23.785], [7.498, 9.54, 17.745], [3.403, 5.665, 17.34], [9.049, 3.918, 16.327], [3.467, 0.179, 14.759], [4.018, 8.931, 19.448], [7.708, 8.902, 19.573], [7.173, 4.719, 18.478], [7.455, 3.44, 22.02], [3.952, 5.964, 21.829], [0.455, 5.956, 21.832], [7.229, 6.82, 16.924], [0.453, 3.43, 22.022], [3.951, 7.215, 23.416], [5.699, 0.675, 23.781], [2.2, 9.8, 22.306], [2.259, 4.57, 20.046], [0.451, 8.68, 22.013], [2.204, 5.923, 23.786], [5.703, 4.556, 22.31], [5.675, 4.349, 15.978], [3.938, 1.936, 19.599], [2.553, 7.444, 19.09], [5.701, 9.804, 22.312], [9.205, 4.554, 22.314], [6.346, 8.751, 16.406], [4.869, 5.612, 19.47], [9.115, 3.827, 20.264], [7.412, 3.061, 19.47], [5.819, 9.252, 20.258], [2.2, 3.112, 23.843], [8.74, 3.246, 13.318], [3.952, 3.438, 22.025], [8.52, 7.159, 19.434], [1.816, 1.971, 19.536], [2.659, 3.78, 14.371], [5.339, 0.086, 15.826], [9.2, 0.673, 23.78], [3.952, 8.687, 22.027], [0.451, 0.706, 21.828], [7.381, 2.056, 17.574], [5.719, 2.647, 20.272], [7.45, 5.966, 21.832], [1.46, 0.012, 14.826], [5.542, 2.116, 16.345], [9.202, 3.115, 23.84], [5.7, 5.925, 23.784], [10.242, 7.245, 17.002], [7.452, 1.969, 23.409], [0.464, 3.595, 19.538], [7.451, 8.687, 22.025], [2.2, 0.67, 23.778], [3.95, 1.965, 23.41], [5.518, 5.83, 17.583], [2.214, 9.795, 20.217], [0.803, 9.75, 17.847], [7.602, 5.125, 10.774], [6.765, 2.185, 14.758], [3.166, 9.231, 16.222], [3.148, 5.77, 19.097], [9.284, 9.981, 20.137], [9.931, 6.845, 14.336], [5.883, 6.387, 12.7], [5.905, 5.316, 14.518], [10.047, 4.645, 14.452], [4.503, 2.779, 17.917], [4.067, 5.33, 14.067], [9.777, 0.799, 9.884], [7.496, 8.605, 14.697], [0.236, 1.089, 14.253], [4.185, 0.233, 18.724], [2.323, 7.152, 14.952], [7.637, 5.692, 14.404], [6.067, 5.006, 11.557], [3.652, 2.125, 15.28], [5.171, 7.009, 15.309], [1.586, 8.054, 16.821], [8.319, 7.318, 13.935], [1.226, 4.612, 15.586], [3.368, 3.136, 12.673], [9.041, 2.239, 16.856]]}, "structure_after_r2SCAN": {"cell_angstrom": [10.5, 10.5, 29.0], "elements": "O O O O O O Si O O O O Si O Si O O O O O O Si Si O O O Si O O Si Si O O Si O O O Si Si O O O Si O Si O Si O O O O O Si Si Si O O Si Si O Si O Si O Si O O O Si O O O Si O Hf Hf O O Hf O Hf Hf O O Hf O O Hf O O O O O Hf Hf Hf O O O O O O Hf O Hf O O O Hf O Hf O Hf Hf Hf O O Hf O O O O O O Hf O O O O O O O O Hf O O O Hf Hf O O Hf Hf O O O O O Ge O O O Ge Pa O O O O Ge O O O Ge O O Pa Ge O O Ge", "tags": "0111001010010010101010111001010000101100101101000110011100100100110111011222112211222222211111112221222212221112211111212111122211211221212221111111111111111111111111111", "positions_angstrom": [[5.513, 0.102, 5.47], [0.955, 9.578, 10.809], [10.088, 5.53, 11.802], [5.73, 7.379, 10.503], [1.048, 9.253, 6.233], [4.401, 6.578, 8.358], [4.338, 3.424, 9.572], [0.268, 1.223, 5.428], [9.636, 1.403, 15.522], [9.171, 1.807, 7.414], [7.974, 6.078, 5.3], [7.389, 2.629, 13.337], [6.774, 4.021, 6.279], [9.333, 6.546, 8.042], [8.638, 9.851, 11.41], [2.059, 8.61, 8.547], [10.381, 0.648, 12.676], [5.366, 3.629, 8.36], [9.409, 6.719, 9.624], [2.837, 3.448, 8.92], [4.813, 7.866, 9.262], [8.251, 4.642, 6.079], [4.736, 4.704, 10.553], [8.343, 7.39, 11.982], [1.086, 2.76, 13.972], [6.03, 10.327, 8.484], [4.247, 4.987, 6.316], [6.51, 0.164, 9.981], [10.263, 1.562, 8.567], [2.04, 8.543, 10.181], [8.074, 7.434, 7.487], [4.642, 2.486, 6.061], [9.298, 1.867, 5.794], [9.106, 3.44, 5.357], [1.922, 2.03, 10.967], [2.879, 0.58, 5.968], [7.146, 10.473, 11.48], [1.22, 5.771, 11.62], [4.71, 0.629, 7.943], [7.489, 8.835, 5.373], [6.318, 3.933, 12.931], [4.408, 0.924, 6.353], [1.678, 7.178, 10.979], [3.377, 1.929, 11.782], [7.22, 0.104, 7.43], [3.919, 7.175, 14.362], [5.75, 8.758, 8.246], [9.016, 5.047, 7.468], [2.831, 7.26, 6.412], [4.465, 2.108, 10.531], [3.553, 0.677, 12.782], [1.318, 0.357, 6.349], [1.547, 7.996, 7.139], [1.589, 3.238, 9.92], [1.725, 5.344, 13.067], [1.577, 4.698, 10.529], [7.268, 7.373, 6.054], [4.265, 6.544, 6.736], [6.193, 9.344, 12.194], [5.257, 3.793, 6.747], [1.049, 0.831, 7.886], [5.472, 7.925, 12.027], [5.643, 7.14, 6.093], [7.098, 10.354, 5.818], [7.129, 1.407, 12.261], [3.703, 8.678, 10.217], [0.276, 7.023, 7.422], [10.137, 10.476, 11.237], [4.126, 7.984, 12.93], [0.252, 3.019, 9.077], [8.124, 0.929, 5.156], [8.829, 6.2, 11.031], [10.1, 2.739, 18.194], [0.711, 3.034, 22.878], [0.711, 8.289, 22.876], [5.964, 4.187, 23.299], [5.606, 8.532, 17.747], [9.035, 6.594, 17.864], [9.465, 9.439, 23.301], [9.462, 10.874, 21.772], [0.828, 1.162, 19.071], [0.535, 6.013, 17.826], [2.456, 9.436, 23.302], [7.711, 8.29, 22.881], [7.711, 1.785, 21.291], [4.21, 1.785, 21.289], [2.461, 5.623, 21.779], [5.962, 9.438, 23.308], [9.462, 6.996, 23.25], [7.844, 10.163, 17.199], [3.775, 6.458, 17.371], [9.184, 4.204, 16.098], [3.581, 0.372, 14.827], [4.314, 9.86, 18.619], [7.886, 9.766, 19.1], [7.452, 5.147, 18.246], [7.715, 4.511, 21.485], [4.211, 7.036, 21.294], [0.714, 7.028, 21.296], [7.468, 7.137, 16.663], [0.713, 4.502, 21.487], [4.211, 8.287, 22.88], [5.958, 1.747, 23.246], [2.46, 10.872, 21.771], [2.516, 5.53, 19.693], [0.711, 9.752, 21.478], [2.464, 6.994, 23.251], [5.963, 5.627, 21.775], [5.973, 4.62, 15.789], [4.143, 2.687, 19.226], [2.974, 8.339, 19.019], [5.961, 10.875, 21.777], [9.465, 5.625, 21.778], [6.718, 9.074, 16.064], [5.381, 6.117, 19.397], [9.452, 4.975, 19.678], [7.749, 3.58, 19.384], [6.022, 10.394, 19.686], [2.459, 4.184, 23.307], [8.865, 3.266, 13.273], [4.212, 4.51, 21.49], [8.72, 8.009, 19.105], [2.072, 2.941, 18.925], [2.824, 3.933, 14.341], [5.48, 0.127, 15.444], [9.46, 1.744, 23.245], [4.212, 9.758, 21.492], [0.711, 1.778, 21.293], [7.522, 2.443, 17.555], [5.964, 3.277, 19.907], [7.71, 7.037, 21.297], [1.537, 0.047, 14.885], [5.634, 2.457, 16.399], [9.462, 4.186, 23.304], [5.959, 6.996, 23.249], [10.143, 8.036, 16.668], [7.712, 3.041, 22.874], [0.824, 4.573, 19.039], [7.71, 9.758, 21.49], [2.46, 1.742, 23.243], [4.21, 3.037, 22.875], [5.789, 6.083, 17.378], [2.706, 11.018, 19.628], [0.836, 10.321, 17.704], [7.67, 5.098, 10.697], [6.921, 2.292, 14.814], [3.295, 9.807, 16.73], [3.717, 6.73, 19.141], [9.431, 10.934, 19.663], [10.187, 6.925, 14.143], [5.977, 6.387, 12.595], [6.104, 5.578, 14.347], [10.214, 4.746, 14.312], [4.756, 3.775, 17.675], [4.13, 5.54, 14.15], [9.802, 0.84, 9.906], [7.873, 8.849, 14.395], [0.38, 1.184, 14.264], [4.707, 1.281, 17.911], [2.613, 7.754, 15.025], [7.863, 5.865, 14.198], [6.14, 4.966, 11.49], [3.786, 2.319, 15.292], [5.435, 7.274, 15.096], [1.548, 8.515, 16.856], [8.593, 7.459, 13.756], [1.377, 4.733, 15.498], [3.517, 3.276, 12.63], [9.084, 2.57, 16.704]]}, "run_times": ["melt and quench of 2 cells with the learned potential PET-MAD, 64 runs (169 atoms): 3,075 to 6,263 s each on 4 vCPUs (AMD EPYC, Intel Xeon).", "r²SCAN relaxation, 128 runs (169 atoms): 196 to 2,552 s each on 16 vCPUs (AMD EPYC, Intel Xeon).", "HSE06 single point, 4 runs (169 atoms): 433 to 587 s each on 16 vCPUs (AMD EPYC)."]}